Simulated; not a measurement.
{"formula": "InAl3As4", "space_group": "P-43m", "property": "a dopant's or impurity's charge states, levels and formation energy", "of": {"defect": "Gd on In's site"}, "series": ["Guests on In's site in InAl3As4 (P-43m)", "Gd on In's site in different crystals"], "results": {"r²SCAN": {"method": {"name": "r²SCAN supercell at one k-point, searched from several starting structures in PBEsol, corrected for its size, and set against HSE06's band edges, with the energies of the states that are stable or nearly so from a larger supercell of 96 atoms, with the 4f electrons of Gd held in the core, as many as Gd³⁺ has", "program": "VASP 6.6.1 for the supercells and the alignment of the band edges, and our DFT code for the host's permittivities, gap in HSE06 and competing phases, with our own scripts for the search, the relaxations and the size correction", "known_error": "As it's run here, against 16 measured levels of s and p elements on a site (12 in Si or Ge), this method was 0.09 eV off on average, or 7% of the gap (34% at worst), where guessing mid-gap is 31% off. That passed our mark. It gave no value for 2 more. The tests of the method as it's run here weren't blind: the calculation, and our rules for which values count, were refined after results on those cases had been seen, though nothing was fitted to them. Any level at which the 4f shell of Gd gains or loses an electron is missing, and so is any charge that needs one. Formation energies were checked only for 8 interstitial 3d metals in Si, and were 0.43 eV (16%) from measured ones on average, and mostly too low.", "formation_energies": "They are VASP's, all raised by 0.03 eV, which is our DFT code's difference from it on single points at a charge of 0, each with its own elements. That is because VASP's PAW files here are lighter."}, "values": {"host_band_gap_in_HSE06_eV": 2.15, "stable_charges": [0], "transition_levels": [], "formation_energy_with_fermi_level_at_valence_band_top_eV": {"+1": 2.5, "0": 2.12, "-1": 4.67}, "formation_energy_with_fermi_level_in_mid_gap_eV": 2.12, "growth_for_these_energies": {"favours_the_defect": "most", "chemical_potentials_from_elements_at_0_K_eV": {"Gd": -3.61, "In": -0.78}, "in_equilibrium_with": ["the phases into which the crystal would decompose, in its place", "solid InAs from the Materials Project", "solid GdAs from the Materials Project"]}}, "bader_charges": {"method": "Bader's partition of r²SCAN's density in our DFT code, on VASP's structures and spins, in units of e. They are usually much smaller than formal charges.", "by_the_cell's_charge": {"0": {"guest": 1.69, "atom_that_it_replaces": 0.83, "nearest_neighbours": [{"element": "As", "count": 4, "mean_charge": -2.0, "in_the_perfect_crystal": -1.78}]}}}, "second_code": {"method": "Our DFT code repeated the stable states in r²SCAN as single points on VASP's structures and spins, with its own PAW files and its own energies of the elements. It then searched each for a lower electronic state, with the spin free and the atoms held. The structures, the band edges, any change in a larger supercell and any hydrogen-like estimate are taken from the first calculation, so those aren't checked.", "formation_energy_from_the_elements_in_mid_gap": {"VASP_eV": -0.74, "dft_eV": -0.71, "difference_as_percent": 3.4}, "search_by_charge": {"0": "It found no state more than 0.05 eV lower."}}}, "HSE06": {"method": {"name": "HSE06 supercell at one k-point, with the atoms relaxed from where r²SCAN left them after a search in PBEsol, and corrected for its size, with r²SCAN's changes of energy in a larger supercell of 96 atoms, with the 4f electrons of Gd held in the core, as many as Gd³⁺ has", "program": "Our DFT code, after the semilocal runs in VASP 6.6.1, with our own scripts for the search, the relaxations and the size correction", "known_error": "As it's run here, against 18 measured levels of s and p elements on a site (13 in Si or Ge), this method was 0.08 eV off on average, or 9% of the gap (36% at worst), and mostly too high, where guessing mid-gap is 32% off. That passed our mark. The tests of the method as it's run here weren't blind: the calculation, and our rules for which values count, were refined after results on those cases had been seen, though nothing was fitted to them. Any level at which the 4f shell of Gd gains or loses an electron is missing, and so is any charge that needs one."}, "values": {"host_band_gap_eV": 2.15, "stable_charges": [0], "transition_levels": []}}, "DD-RSH-CAM": {"method": {"name": "DD-RSH-CAM supercell at one k-point, with the atoms relaxed from where r²SCAN left them after a search in PBEsol, and corrected for its size, with r²SCAN's changes of energy in a larger supercell of 96 atoms, with the 4f electrons of Gd held in the core, as many as Gd³⁺ has", "program": "Our DFT code, after the semilocal runs in VASP 6.6.1, with our own scripts for the search, the relaxations and the size correction", "known_error": "As it's run here, against 16 measured levels of s and p elements on a site (13 in Si or Ge), this method was 0.10 eV off on average, or 10% of the gap (42% at worst), and mostly too high, where guessing mid-gap is 31% off. That passed our mark. It gave no value for 2 more. The tests of the method as it's run here weren't blind: the calculation, and our rules for which values count, were refined after results on those cases had been seen, though nothing was fitted to them. Any level at which the 4f shell of Gd gains or loses an electron is missing, and so is any charge that needs one."}, "values": {"host_band_gap_eV": 2.26, "stable_charges": [0], "transition_levels": []}}}, "agreement": "The functionals r²SCAN, HSE06 and DD-RSH-CAM agree that this defect stays neutral, with no donor or acceptor level. These results aren't independent: the hybrids start from r²SCAN's structures and spins, or from each other's, and try no other charge, and r²SCAN takes HSE06's band edges.", "formation_energy_from_the_elements_in_mid_gap": {"about": "The guest comes from its element at 0 K, and any atom that it replaces returns to its own, so no compound limits their chemical potentials. The Fermi level is in the middle of HSE06's gap, and each method has its own lowest charge there. The elements have r²SCAN's structures and magnetic orders in each method, but for weak moments and moves worth under 0.05 eV, and any change that r²SCAN found in a larger supercell is added in each. Unless it's noted otherwise, the r²SCAN and rev-vdW-DF2 values are VASP's, shifted by our DFT code's difference from it on single points in r²SCAN. The HSE06 value comes from the same code and supercells as its levels, with no dispersion forces. The rev-vdW-DF2 value comes from single points in VASP on r²SCAN's structures and spins, at each charge within 0.5 eV of the lowest in r²SCAN. HSE06's and rev-vdW-DF2's formation energies haven't been checked against measurements. The 4f electrons of Gd are held in the core, in the metal too, which may move all these values alike by some tenths of an eV.", "r²SCAN": {"program": "VASP, shifted towards our DFT code", "charge": 0, "energy_eV": -0.71}, "HSE06": {"program": "our DFT code", "charge": 0, "energy_eV": -0.72, "by_charge_with_fermi_level_at_valence_band_top_eV": {"0": -0.72}}, "rev-vdW-DF2": {"program": "VASP, shifted towards our DFT code", "charge": 0, "energy_eV": -0.5}, "agreement": {"on_the_sign": "they agree", "spread_eV": 0.22, "spread_as_percent_of_the_mean_size": 34}}, "explaining_quantities": {"about": "These are for the first supercell, and the charges that came out stable, except those whose energy is only an estimate. Each functional relaxes from the last one's structure, and stops once it's predicted to gain under 8 meV more (16 in r²SCAN, after its first step), so distances may be a few hundredths of an Å off its own minimum, or still the last one's. One k-point can split bonds that should be equal, by as much as 6% for a soft centre in a narrow gap, and so a splitting of that size doesn't show a real distortion. A guest's move off its site may be false too. Orbitals are Kohn–Sham ones at the supercell's one k-point, which misses the band edges, and count from that functional's own valence-band top with no correction for the cell's charge, so they aren't transition levels. The nearest atoms needn't all be bonded.", "host_band_edges_on_r²SCAN's_structure_with_the_mean_potentials_aligned": {"r²SCAN": {"valence_band_top_eV": 0.0, "conduction_band_bottom_eV": 1.87}, "HSE06": {"valence_band_top_eV": -0.21, "conduction_band_bottom_eV": 1.94}}, "host_static_permittivity_in_r²SCAN_principal_values": [11.2, 11.2, 11.2], "r²SCAN": {"moments_and_shares": "within VASP's atomic spheres", "nearest_atoms_of_the_replaced_atom_Å": {"As": [2.61, 2.61, 2.61, 2.61]}, "by_charge": {"0": {"nearest_atoms_Å": {"As": [2.75, 2.75, 2.76, 2.76]}, "guest_off_its_site_Å": 0.03, "largest_move_of_a_host_atom_Å": 0.16, "the_cell's_moment_μB": 0, "highest_filled_orbital": {"eV": -0.35, "percent_on_the_guest": 16}, "lowest_empty_orbital": {"eV": 2.21, "percent_on_the_guest": 21}}}}, "HSE06": {"moments_and_shares": "Hirshfeld's and Voronoi's, in our DFT code", "nearest_atoms_of_the_replaced_atom_Å": {"As": [2.6, 2.6, 2.6, 2.6]}, "by_charge": {"0": {"nearest_atoms_Å": {"As": [2.74, 2.74, 2.75, 2.75]}, "guest_off_its_site_Å": 0.03, "largest_move_of_a_host_atom_Å": 0.16, "the_cell's_moment_μB": 0, "highest_filled_orbital": {"eV": -0.42, "percent_on_the_guest": 6}, "lowest_empty_orbital": {"eV": 2.51, "percent_on_the_guest": 7}}}}, "DD-RSH-CAM": {"moments_and_shares": "Hirshfeld's and Voronoi's, in our DFT code", "nearest_atoms_of_the_replaced_atom_Å": {"As": [2.61, 2.61, 2.61, 2.61]}, "by_charge": {"0": {"no_atom_moved_in_this_functional": true, "nearest_atoms_Å": {"As": [2.75, 2.75, 2.76, 2.76]}, "guest_off_its_site_Å": 0.03, "largest_move_of_a_host_atom_Å": 0.16, "the_cell's_moment_μB": 0, "highest_filled_orbital": {"eV": -0.41, "percent_on_the_guest": 6}, "lowest_empty_orbital": {"eV": 2.61, "percent_on_the_guest": 7}}}}}, "structure": {"host": {"relaxed_in": "r²SCAN", "relaxed_by": "our DFT code", "cell": {"a": 5.781}, "sites": [["In", "1a", 0, 0, 0], ["Al", "3c", 0, 0.5, 0.5], ["As", "4e", 0.2605, 0.2605, 0.2605]], "starting_structure": "an ordered model of a disordered alloy, made by putting other elements into a structure from the Materials Project or the Crystallography Open Database and relaxing it with the learned potential PET-OMat"}, "defect_in_r²SCAN": {"supercell_vectors_Å": [[-5.781, -5.781, 5.781], [-5.781, 5.781, 5.781], [-5.781, 0.0, -11.561]], "the_16_nearest_atoms_from_the_guest_by_charge_Å": {"0": [["As", 1.6, 1.57, 1.59], ["As", -1.59, 1.57, -1.61], ["As", 1.57, -1.62, -1.59], ["As", -1.58, -1.62, 1.57], ["Al", -2.91, -0.04, 2.9], ["Al", 0.01, 2.9, 2.91], ["Al", -2.92, 2.9, -0.02], ["Al", 2.93, 2.9, 0.0], ["Al", -0.01, 2.9, -2.93], ["Al", 2.92, -0.04, -2.91], ["Al", 2.93, -0.01, 2.91], ["Al", -2.91, -0.01, -2.93], ["Al", 0.0, -2.95, 2.91], ["Al", -2.91, -2.95, 0.0], ["Al", 2.92, -2.94, -0.02], ["Al", 0.01, -2.94, -2.93]]}}}, "notes": {"on all the methods": ["Charges from +2 to −2 were calculated, in a supercell of 48 atoms whose images lie 10.0 Å apart. There, at one mean-value k-point, away from Γ, VASP relaxed 40 defect structures with PBEsol, and then, with r²SCAN, the best at each charge that the defect held. A relaxation stops, often at its first step in the second functional, once it is predicted to gain under 4 meV more in the first or 8 meV in the second (16 after its first step), and that gain is counted. One that runs out of steps may have up to 50 meV left. The size correction (after Kumagai and Oba) uses a static permittivity of 11.2. Of the structures in PBEsol, 20 began from random distortions, at charges of +1, 0 and −1. Where PBEsol left other forms near the best there, the lowest few were relaxed in r²SCAN too. Last, one in PBEsol began from the best structure of a nearby charge. That stage found no clearly lower state that is counted.", "The 4f electrons of Gd are held in the core, so any band edge, level or trapping that they would bring is left out.", "An electron that might trap itself beside it wasn't sought.", "Only the nearest neighbours are listed, so longer bonds may be left out.", "Every value leaves out spin–orbit coupling, which in r²SCAN narrows the host's gap by 0.10 eV (5%).", "The host was relaxed with its symmetry kept. On a coarser k-mesh that both codes took, VASP's gap with the supercell's PAW files differs from our DFT code's in HSE06 by +0.001 eV (+0.0%), and in DD-RSH-CAM by +0.015 eV (+0.7%).", "DD-RSH-CAM's share of exact exchange comes from the electronic permittivity in r²SCAN, and wasn't made self-consistent. Fitted to the screening in the random-phase approximation on r²SCAN's bands, its inverse range is 1.19 Å⁻¹.", "The search can still miss a lower structure. In 91 settled defects of a random sample, twelve further random starting structures at each charge that they held lowered the least energy at some Fermi level by over 0.1 eV in 11, in r²SCAN's first supercell. The median of those falls was 0.4 eV (17% of the gap), and the largest 1.9 eV. Counting unstable charges too, 27 of 424 states fell by over 0.1 eV. This record's values include no such further random structures.", "To scale any error here, 0.1 eV is 4.6% of this crystal's gap in HSE06. The tests and other runs of ours that the methods' notes cite mostly used earlier builds of the programs."], "on r²SCAN": ["Aligned by the mean electrostatic potential, HSE06's valence-band top lies 0.21 eV below r²SCAN's, and its conduction-band bottom 0.07 eV above r²SCAN's, whose gap is 1.87 eV with the supercell's settings. Unless it is said below, a deep level stays put while those edges move, so its depth changes by that edge's shift.", "With r²SCAN, VASP also relaxed the states that are stable or nearly so in a larger supercell, of 96 atoms whose images lie 14.2 Å apart, and corrected them likewise. That changed their energies by +0.01 eV at 0. The results include those changes, while the structures are the first cell's. Any other charge takes the change of the nearest one that was repeated. Counting from the valence-band top, the first cell alone gave no level in the gap.", "The defect is neutral at every Fermi level, with no level in the gap. No positive state was found to be stable in the gap (though the crossing (+1/0) lies only 0.38 eV inside the valence band). No negative state was found to be stable in the gap (though the crossing (0/−1) lies only 0.41 eV inside the conduction band).", "At a charge of 0, it has 4 As at 2.75 Å, where In had 4 As at 2.61 Å.", "These energies put the crystal 11 meV per atom above its competing phases of other formulas, which is within the functional's error, so it is taken as level with them, which narrows the chemical potentials' range or fixes them.", "With the Fermi level at the valence-band top, the formation energy is 3.16 eV at a charge of +2 and 7.47 eV at −2. By these runs those charges are never stable, and in a larger cell the defect may not keep them.", "At a charge of +1 and −1, where it isn't stable, the last carriers may be the band's own, which only so small a cell holds near the defect.", "The chemical potentials rest on energies at 0 K in r²SCAN, by our DFT code, of the elements, the host and any competing phases, each relaxed within its symmetry and searched for lower magnetic states in small cells. Those phases were picked from lists of known and predicted crystals by earlier calculations and learned potentials' estimates, so one may have been missed. Unmeasured cells that seem to be only the host with a little of the guest weren't counted.", "The formation energy depends only on the difference between the two chemical potentials, and other pairs may give the same.", "In our DFT code's runs too the 4f electrons of Gd were held in the core, which can put a potential that is counted from the metal some tenths of an eV off."], "on HSE06": ["Our DFT code then relaxed the perfect cell and five of the defect's structures in HSE06, on the same lattice. The perfect cell's atoms moved by up to 0.01 Å, which gained 0.00 eV, and the defect's structures were given the same moves beforehand. The valence-band top and the gap of 2.15 eV are HSE06's by our DFT code for the crystal's own cell, whose atoms were relaxed likewise, but on a k-mesh and with its symmetry kept. That hardly changed the gap.", "At each structure's end our DFT code searched for a lower electronic state, with the net spin free. The atoms were held in that search, so it can miss a state that is lower only once they have moved. For the states that count it found none more than 0.03 eV lower.", "With r²SCAN, VASP also relaxed the states that are stable or nearly so in a larger supercell, of 96 atoms whose images lie 14.2 Å apart, and corrected them likewise. That changed their energies by +0.01 eV at 0. HSE06 wasn't run in that cell, and its energies at those charges are given the same changes. Any other charge takes the change of the nearest one that was repeated.", "The defect is neutral at every Fermi level, with no level found in the gap. No positive state was found to be stable in the gap (though the crossing (+1/0) lies only 0.29 eV inside the valence band). No negative state was found to be stable in the gap (though the crossing (0/−1) lies only 0.32 eV inside the conduction band).", "Counting from the valence-band top, the study from r²SCAN's energies, in the same gap, has no level in the gap.", "At a charge of 0, it has 4 As at 2.75 Å, where In had 4 As at 2.60 Å.", "The defect's own relaxation in HSE06 gained 0.01 eV at +2, 0.02 eV at +1, 0.00 eV at 0, 0.01 eV at −1 and 0.01 eV at −2."], "on DD-RSH-CAM": ["Our DFT code then relaxed the perfect cell and five of the defect's structures in DD-RSH-CAM, on the same lattice. The perfect cell's atoms hardly moved. The valence-band top and the gap of 2.26 eV are DD-RSH-CAM's by our DFT code for the crystal's own cell, whose atoms were relaxed likewise, but on a k-mesh and with its symmetry kept. That hardly changed the gap. DD-RSH-CAM's share of exact exchange falls from 100% at short range to 11% at long range, which is the inverse of the crystal's electronic permittivity, and is half way between at 0.4 Å.", "At each structure's end our DFT code searched for a lower electronic state, with the net spin free. The atoms were held in that search, so it can miss a state that is lower only once they have moved. For the states that count it found none more than 0.03 eV lower.", "With r²SCAN, VASP also relaxed the states that are stable or nearly so in a larger supercell, of 96 atoms whose images lie 14.2 Å apart, and corrected them likewise. That changed their energies by +0.01 eV at 0. DD-RSH-CAM wasn't run in that cell, and its energies at those charges are given the same changes. Any other charge takes the change of the nearest one that was repeated.", "The defect is neutral at every Fermi level, with no level found in the gap. No positive state was found to be stable in the gap (though the crossing (+1/0) lies only 0.18 eV inside the valence band). No negative state was found to be stable in the gap (though the crossing (0/−1) lies only 0.22 eV inside the conduction band).", "Counting from the valence-band top, the study from r²SCAN's energies, in HSE06's gap of 2.2 eV, has no level in the gap.", "At a charge of 0, it has 4 As at 2.75 Å, where In had 4 As at 2.61 Å.", "The defect's own relaxation in DD-RSH-CAM gained 0.01 eV at +2, 0.02 eV at +1, 0.00 eV at 0, 0.00 eV at −1 and 0.01 eV at −2."]}, "run_times": ["HSE06 single point, with a search for lower states, in our DFT code (48 atoms): 688 s on 8 vCPUs (Intel Xeon).", "HSE06 relaxation, with a search for lower states, in our DFT code, 6 runs (48 atoms): 267 to 1,194 s each on 8 vCPUs (AMD EPYC, Intel Xeon).", "HSE06 band edges of the host in our DFT code, 2 runs (8 atoms): 19 to 20 s each on 16 vCPUs (Intel Xeon).", "HSE06 relaxation of the host's own cell in our DFT code (8 atoms): 13 s on 8 vCPUs (AMD EPYC).", "DD-RSH-CAM single point, with a search for lower states, in our DFT code (48 atoms): 618 s on 8 vCPUs (Intel Xeon).", "DD-RSH-CAM relaxation, with a search for lower states, in our DFT code, 6 runs (48 atoms): 112 to 656 s each on 8 vCPUs (AMD EPYC, Intel Xeon).", "DD-RSH-CAM band edges of the host in our DFT code, 2 runs (8 atoms): 24 to 26 s each on 16 vCPUs (Intel Xeon).", "DD-RSH-CAM relaxation of the host's own cell in our DFT code (8 atoms): 19 s on 8 vCPUs (AMD EPYC).", "HSE06 single point of a reference in our DFT code, 2 runs (1 to 2 atoms): 19 to 26 s each on 8 vCPUs (AMD EPYC).", "r²SCAN single point, with a search for lower states, in our DFT code, 2 runs (48 atoms): 41 to 83 s each on 8 vCPUs (AMD EPYC, Intel Xeon).", "r²SCAN single point of a reference in our DFT code, 2 runs (1 to 2 atoms): 4 to 5 s each on 8 vCPUs (AMD EPYC)."]}